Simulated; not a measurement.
{"formula": "KTiI3", "space_group": "P1", "property": "band gap", "method": {"name": "HSE06, without phonons or spin–orbit coupling, but for the values that name the coupling", "program": "dft", "known_error": "In our tests on 44 magnetic insulators of 3d metals, HSE06 missed the measured gap, mostly an edge of absorption, by 0.7 eV on average, and was usually too wide."}, "notes": ["HSE06 can hold up moments and open a false gap in a compound that is really a metal, as many with one d electron or a mixed valence are.", "That is with the moments along c, and is only an estimate, since a magnet's band edges may be other states in the two methods.", "Coordinates of k are in the reciprocal axes of the conventional cell.", "The remaining notes are on the crystal's structure and ground state.", "r²SCAN+U+rVV10 can choose the wrong magnetic order, or give one to a crystal that really has none.", "With a U, an order of the d orbitals can distort a crystal far more than it really does."], "caution": "The crystal's structure or ground state is in some doubt; see the notes after the results.", "values": {"band_gap_eV": 2.24, "gap_type": "direct", "valence_top_at": "zone-boundary point k = (0.5, 0, 0)", "conduction_bottom_at": "zone-boundary point k = (0.5, 0, 0)", "least_direct_gap_eV": 2.24, "band_gap_with_spin_orbit_eV": 2.22, "sizes_of_the_largest_moments_within_atomic_spheres_μB": {"Ti": 1.66}}, "structure": {"cell": {"a": 7.046, "b": 13.703, "c": 13.733, "alpha": 119.87, "beta": 90.01, "gamma": 90}, "sites": [["K", "1a", 0, 0, 0], ["K", "1a", 0.0003, 0.6737, 0.3709], ["K", "1a", 0.0042, 0.3003, 0.6766], ["K", "1a", 0.4978, 0.3113, 0.9915], ["K", "1a", 0.503, 0.6792, 0.6873], ["K", "1a", 0.5028, 0.9848, 0.3679], ["Ti", "1a", 0.0833, 0.3237, 0.3482], ["Ti", "1a", 0.0951, 0.6593, 0.0162], ["Ti", "1a", 0.313, 0.9904, 0.6818], ["Ti", "1a", 0.585, 0.6597, 0.0172], ["Ti", "1a", 0.5934, 0.3244, 0.3481], ["Ti", "1a", 0.8129, 0.9912, 0.6825], ["I", "1a", 0.0635, 0.8174, 0.6787], ["I", "1a", 0.0642, 0.1604, 0.8555], ["I", "1a", 0.0638, 0.9973, 0.5139], ["I", "1a", 0.337, 0.5161, 0.4155], ["I", "1a", 0.3379, 0.2022, 0.1565], ["I", "1a", 0.3382, 0.259, 0.4742], ["I", "1a", 0.3389, 0.5935, 0.1479], ["I", "1a", 0.339, 0.8571, 0.0849], ["I", "1a", 0.3401, 0.5263, 0.8206], ["I", "1a", 0.5632, 0.9845, 0.8503], ["I", "1a", 0.5637, 0.1643, 0.6851], ["I", "1a", 0.5646, 0.8214, 0.5085], ["I", "1a", 0.8369, 0.1269, 0.2818], ["I", "1a", 0.8382, 0.3888, 0.2159], ["I", "1a", 0.8376, 0.4523, 0.5456], ["I", "1a", 0.839, 0.4674, 0.9479], ["I", "1a", 0.8387, 0.7259, 0.8915], ["I", "1a", 0.8404, 0.7854, 0.2072]], "relaxed_in": "r²SCAN+U+rVV10 (U = 1.4 eV on Ti)", "starting_structure": "a calculated one from the Materials Cloud three-dimensional crystals database, as copied in the data set Massive Atomic Diversity"}, "ground_state": {"method": "r²SCAN+U+rVV10", "program": "dft", "energy_above_hull_meV_per_atom": 23, "band_gap_eV": 1.76, "band_gap_with_spin_orbit_eV": 1.74, "magnetic_order": "ferrimagnetic"}, "notes_on_the_results": {"notes": ["Both edges belong to the spin of the negative moments.", "The conduction bands are as low at the zone-boundary point k = (0.5, −0.5, 0), to within 0.01 eV.", "The gap with spin–orbit coupling is HSE06's, less the 0.02 eV that the coupling takes from the gap in r²SCAN+U+rVV10 on this structure.", "The remaining notes are on the crystal's structure and ground state.", "The crystal's relaxation moved far from the starting structure.", "The crystal's relaxation began in space group P6_3/m with 30 atoms in the primitive cell, and didn't keep that symmetry.", "Its opposed Ti moments are equal, as in an antiferromagnet, and it counts as ferrimagnetic only because no symmetry relates their sites."]}, "run_times": {"this_property": ["HSE06 single point with band energies, 2 runs (30 atoms, 8 k-points, bands at 3 k-points, spin-polarised): 7.4 to 9.2 min each on 32 vCPUs (Intel Xeon).", "PBEsol+U single point, 2 runs (30 atoms, 4 k-points, spin-polarised): 25 to 81 s each on 4 vCPUs (Intel Xeon).", "PBEsol+U search for the lowest filling of the orbitals (30 atoms, 4 k-points, spin-polarised, light settings): 11 min on 16 vCPUs (Intel Xeon).", "Together these used 12 vCPU-hours."]}}